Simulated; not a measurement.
{"material": "amorphous Ga₀.₇La₀.₃O₁.₅ on GaN", "family": "amorphous insulators on GaN and silicon carbide", "design": {"channel": "GaN", "host": "Ga", "guest": "La", "share": 0.3, "nitrogen": 0}, "what": "one periodic stack of amorphous Ga₀.₇La₀.₃O₁.₅ and GaN(0001), with two interfaces", "formula": "Ga152La14H18N120O78", "method": "Quenched from the melt with the learned potential PET-MAD, and partly relaxed in r²SCAN with the channel's inner planes held. The barriers use this stack's line-up, HSE06 edges for the channel, and dielectric-dependent PBE0 edges for the vibrating glass. The channel is two mirrored halves, whose backs are capped with hydrogen and face each other across a gap.", "check_against_measurements": {"summary": "Barriers for holes were compared with 18 photoemission values from three groups, mostly of simple oxides on GaN. A change of insulator within one group's values was 0.63 eV off, against 1.03 eV for predicting no change, but among the metal oxides alone it was hardly better than predicting no change. Barriers for electrons failed the same check (1.6 eV off, no better than no change), and oxynitrides, the interface's own dipole and the other properties are unchecked.", "properties": {"barrier for holes": {"bar": "missed, with an error in a change of 0.63 eV, where 0.5 was allowed and predicting no change gives 1.03", "least_change_taken_as_resolved": "0.65 eV"}}, "failed": {"barrier for electrons": "an error in a change of 1.63 eV, against a bar of 0.50 and 1.60 for predicting no change"}}, "known_limit": "Against 12 measured cases on GaN and SiC, ten of this method's conduction edges were within about 0.8 eV, as often high as low. MgO's was about 3 eV too low, and that of an oxide of Al and Ti 1.5 eV too high. So a change in the barrier for electrons between insulators was no better than predicting none.", "caveats": ["By our own rule, a cell is partly crystallised if its cations' strongest Bragg peak is over half a perfect crystal's. Glassy ones have 0.15 to 0.4 of it, and some lie between.", "The hybrid's gaps of these glasses can miss those of real films by about 2 eV either way. Silica's is 9.9 eV against a measured 8.9 (Afanas'ev and Stesmans, 2000), and MgO's barriers on GaN are 2.3 eV for holes and 0.1 for electrons, against a measured 1.2 and 2.8 (Supardan and colleagues, 2019)."], "against_photoemission": "This very pair wasn't compared. In the check's Ga₂O₃ on GaN, the insulator's conduction edge over the channel's valence edge is 0.38 eV below one group's measured value, and the barrier for holes is within 0.1 eV of one group's measured value. This design may miss by another amount.", "quench_ps": 13.8, "partly_crystallised": false, "strongest_bragg_peak_of_the_cations": 0.241, "barriers_ev": {"electrons": 0.888, "holes": 1.025}, "r2scan_gap_at_one_k_point_ev": 2.333, "largest_force_left_ev_angstrom": 0.092, "structure_from_learned_potential": {"lattice_angstrom": [[9.567, 5.524, 0.0], [-9.567, 5.524, 0.0], [0.0, 0.0, 46.151]], "sites_fractional": [["Ga", 0.0061, 0.5015, 0.6096], ["Ga", 0.1666, 0.838, 0.6089], ["Ga", 0.9997, 0.0007, 0.6066], ["Ga", 0.1704, 0.3342, 0.6055], ["Ga", 0.3366, 0.6721, 0.6072], ["Ga", 0.3394, 0.1685, 0.6095], ["Ga", 0.5036, 0.4991, 0.6096], ["Ga", 0.6677, 0.8344, 0.6077], ["Ga", 0.5024, 0.0037, 0.6067], ["Ga", 0.6732, 0.3339, 0.6074], ["Ga", 0.8383, 0.6676, 0.6102], ["Ga", 0.834, 0.1666, 0.6041], ["N", 0.1673, 0.67, 0.5949], ["N", 0.3345, 0.0016, 0.5942], ["N", 0.171, 0.1662, 0.5944], ["N", 0.3391, 0.5039, 0.5948], ["N", 0.5033, 0.8368, 0.5932], ["N", 0.5051, 0.3351, 0.5944], ["N", 0.6696, 0.6659, 0.5959], ["N", 0.8336, 0.9994, 0.5928], ["N", 0.6682, 0.1681, 0.5925], ["N", 0.8396, 0.5025, 0.5952], ["N", 0.999, 0.8332, 0.5938], ["N", 0.0038, 0.3359, 0.5933], ["Ga", 0.1663, 0.6672, 0.5522], ["Ga", 0.333, 0.0002, 0.552], ["Ga", 0.1676, 0.166, 0.5517], ["Ga", 0.3351, 0.5012, 0.5519], ["Ga", 0.5007, 0.8341, 0.5514], ["Ga", 0.5004, 0.3335, 0.5521], ["Ga", 0.6674, 0.6662, 0.5526], ["Ga", 0.8331, 0.9992, 0.551], ["Ga", 0.6662, 0.1669, 0.5508], ["Ga", 0.8346, 0.5008, 0.5524], ["Ga", 0.9996, 0.8326, 0.5519], ["Ga", 0.0007, 0.3346, 0.5512], ["N", 0.0, 0.5, 0.5378], ["N", 0.1667, 0.8333, 0.5378], ["N", 0.0, 0.0, 0.5378], ["N", 0.1667, 0.3333, 0.5378], ["N", 0.3333, 0.6667, 0.5378], ["N", 0.3333, 0.1667, 0.5378], ["N", 0.5, 0.5, 0.5378], ["N", 0.6667, 0.8333, 0.5378], ["N", 0.5, 0.0, 0.5378], ["N", 0.6667, 0.3333, 0.5378], ["N", 0.8333, 0.6667, 0.5378], ["N", 0.8333, 0.1667, 0.5378], ["Ga", 0.0, 0.5, 0.4954], ["Ga", 0.1667, 0.8333, 0.4954], ["Ga", 0.0, 0.0, 0.4954], ["Ga", 0.1667, 0.3333, 0.4954], ["Ga", 0.3333, 0.6667, 0.4954], ["Ga", 0.3333, 0.1667, 0.4954], ["Ga", 0.5, 0.5, 0.4954], ["Ga", 0.6667, 0.8333, 0.4954], ["Ga", 0.5, 0.0, 0.4954], ["Ga", 0.6667, 0.3333, 0.4954], ["Ga", 0.8333, 0.6667, 0.4954], ["Ga", 0.8333, 0.1667, 0.4954], ["N", 0.1667, 0.6667, 0.4815], ["N", 0.3333, 1.0, 0.4815], ["N", 0.1667, 0.1667, 0.4815], ["N", 0.3333, 0.5, 0.4815], ["N", 0.5, 0.8333, 0.4815], ["N", 0.5, 0.3333, 0.4815], ["N", 0.6667, 0.6667, 0.4815], ["N", 0.8333, 1.0, 0.4815], ["N", 0.6667, 0.1667, 0.4815], ["N", 0.8333, 0.5, 0.4815], ["N", 0.0, 0.8333, 0.4815], ["N", 1.0, 0.3333, 0.4815], ["Ga", 0.1667, 0.6667, 0.4391], ["Ga", 0.3333, 1.0, 0.4391], ["Ga", 0.1667, 0.1667, 0.4391], ["Ga", 0.3333, 0.5, 0.4391], ["Ga", 0.5, 0.8333, 0.4391], ["Ga", 0.5, 0.3333, 0.4391], ["Ga", 0.6667, 0.6667, 0.4391], ["Ga", 0.8333, 1.0, 0.4391], ["Ga", 0.6667, 0.1667, 0.4391], ["Ga", 0.8333, 0.5, 0.4391], ["Ga", 0.0, 0.8333, 0.4391], ["Ga", 1.0, 0.3333, 0.4391], ["N", 0.0, 0.5, 0.4253], ["N", 0.1667, 0.8333, 0.4253], ["N", 0.0, 0.0, 0.4253], ["N", 0.1667, 0.3333, 0.4253], ["N", 0.3333, 0.6667, 0.4253], ["N", 0.3333, 0.1667, 0.4253], ["N", 0.5, 0.5, 0.4253], ["N", 0.6667, 0.8333, 0.4253], ["N", 0.5, 0.0, 0.4253], ["N", 0.6667, 0.3333, 0.4253], ["N", 0.8333, 0.6667, 0.4253], ["N", 0.8333, 0.1667, 0.4253], ["Ga", 0.0, 0.5, 0.3829], ["Ga", 0.1667, 0.8333, 0.3829], ["Ga", 0.0, 0.0, 0.3829], ["Ga", 0.1667, 0.3333, 0.3829], ["Ga", 0.3333, 0.6667, 0.3829], ["Ga", 0.3333, 0.1667, 0.3829], ["Ga", 0.5, 0.5, 0.3829], ["Ga", 0.6667, 0.8333, 0.3829], ["Ga", 0.5, 0.0, 0.3829], ["Ga", 0.6667, 0.3333, 0.3829], ["Ga", 0.8333, 0.6667, 0.3829], ["Ga", 0.8333, 0.1667, 0.3829], ["N", 0.1667, 0.6667, 0.369], ["N", 0.3333, 1.0, 0.369], ["N", 0.1667, 0.1667, 0.369], ["N", 0.3333, 0.5, 0.369], ["N", 0.5, 0.8333, 0.369], ["N", 0.5, 0.3333, 0.369], ["N", 0.6667, 0.6667, 0.369], ["N", 0.8333, 1.0, 0.369], ["N", 0.6667, 0.1667, 0.369], ["N", 0.8333, 0.5, 0.369], ["N", 0.0, 0.8333, 0.369], ["N", 1.0, 0.3333, 0.369], ["H", 0.3333, 1.0, 0.3469], ["H", 0.1667, 0.1667, 0.3469], ["H", 0.3333, 0.5, 0.3469], ["H", 0.5, 0.8333, 0.3469], ["H", 0.6667, 0.6667, 0.3469], ["H", 0.6667, 0.1667, 0.3469], ["H", 0.8333, 0.5, 0.3469], ["H", 0.0, 0.8333, 0.3469], ["H", 1.0, 0.3333, 0.3469], ["Ga", 0.9997, 0.4966, 0.0003], ["Ga", 0.165, 0.8342, 0.0016], ["Ga", 0.9973, 0.995, 0.0015], ["Ga", 0.1652, 0.3264, 0.9977], ["Ga", 0.3323, 0.6644, 0.0013], ["Ga", 0.3353, 0.1664, 0.9996], ["Ga", 0.4984, 0.5035, 0.9967], ["Ga", 0.6637, 0.83, 0.0017], ["Ga", 0.5017, 0.9995, 0.0008], ["Ga", 0.6696, 0.3333, 0.0011], ["Ga", 0.8301, 0.6618, 0.002], ["Ga", 0.8309, 0.1656, 0.0026], ["N", 0.1653, 0.6664, 0.0138], ["N", 0.334, 0.9994, 0.0139], ["N", 0.1668, 0.1621, 0.0136], ["N", 0.3291, 0.4946, 0.0129], ["N", 0.4981, 0.8316, 0.0145], ["N", 0.5007, 0.3366, 0.0122], ["N", 0.6624, 0.6632, 0.0145], ["N", 0.8312, 0.9976, 0.0147], ["N", 0.6658, 0.1665, 0.0155], ["N", 0.8355, 0.4983, 0.0147], ["N", 0.9975, 0.8297, 0.0148], ["N", 0.0022, 0.3315, 0.0137], ["Ga", 0.1665, 0.6665, 0.0564], ["Ga", 0.3338, 0.0005, 0.0563], ["Ga", 0.1671, 0.1667, 0.056], ["Ga", 0.3329, 0.4984, 0.0555], ["Ga", 0.4998, 0.8333, 0.0567], ["Ga", 0.5001, 0.3346, 0.0554], ["Ga", 0.6652, 0.6654, 0.0564], ["Ga", 0.833, 0.9995, 0.0568], ["Ga", 0.6665, 0.1668, 0.0571], ["Ga", 0.834, 0.4997, 0.0567], ["Ga", 0.9997, 0.833, 0.0569], ["Ga", 0.0014, 0.3335, 0.0561], ["N", 0.0, 0.5, 0.0701], ["N", 0.1667, 0.8333, 0.0701], ["N", 0.0, 0.0, 0.0701], ["N", 0.1667, 0.3333, 0.0701], ["N", 0.3333, 0.6667, 0.0701], ["N", 0.3333, 0.1667, 0.0701], ["N", 0.5, 0.5, 0.0701], ["N", 0.6667, 0.8333, 0.0701], ["N", 0.5, 0.0, 0.0701], ["N", 0.6667, 0.3333, 0.0701], ["N", 0.8333, 0.6667, 0.0701], ["N", 0.8333, 0.1667, 0.0701], ["Ga", 0.0, 0.5, 0.1126], ["Ga", 0.1667, 0.8333, 0.1126], ["Ga", 0.0, 0.0, 0.1126], ["Ga", 0.1667, 0.3333, 0.1126], ["Ga", 0.3333, 0.6667, 0.1126], ["Ga", 0.3333, 0.1667, 0.1126], ["Ga", 0.5, 0.5, 0.1126], ["Ga", 0.6667, 0.8333, 0.1126], ["Ga", 0.5, 0.0, 0.1126], ["Ga", 0.6667, 0.3333, 0.1126], ["Ga", 0.8333, 0.6667, 0.1126], ["Ga", 0.8333, 0.1667, 0.1126], ["N", 0.1667, 0.6667, 0.1264], ["N", 0.3333, 1.0, 0.1264], ["N", 0.1667, 0.1667, 0.1264], ["N", 0.3333, 0.5, 0.1264], ["N", 0.5, 0.8333, 0.1264], ["N", 0.5, 0.3333, 0.1264], ["N", 0.6667, 0.6667, 0.1264], ["N", 0.8333, 1.0, 0.1264], ["N", 0.6667, 0.1667, 0.1264], ["N", 0.8333, 0.5, 0.1264], ["N", 0.0, 0.8333, 0.1264], ["N", 1.0, 0.3333, 0.1264], ["Ga", 0.1667, 0.6667, 0.1688], ["Ga", 0.3333, 1.0, 0.1688], ["Ga", 0.1667, 0.1667, 0.1688], ["Ga", 0.3333, 0.5, 0.1688], ["Ga", 0.5, 0.8333, 0.1688], ["Ga", 0.5, 0.3333, 0.1688], ["Ga", 0.6667, 0.6667, 0.1688], ["Ga", 0.8333, 1.0, 0.1688], ["Ga", 0.6667, 0.1667, 0.1688], ["Ga", 0.8333, 0.5, 0.1688], ["Ga", 0.0, 0.8333, 0.1688], ["Ga", 1.0, 0.3333, 0.1688], ["N", 0.0, 0.5, 0.1827], ["N", 0.1667, 0.8333, 0.1827], ["N", 0.0, 0.0, 0.1827], ["N", 0.1667, 0.3333, 0.1827], ["N", 0.3333, 0.6667, 0.1827], ["N", 0.3333, 0.1667, 0.1827], ["N", 0.5, 0.5, 0.1827], ["N", 0.6667, 0.8333, 0.1827], ["N", 0.5, 0.0, 0.1827], ["N", 0.6667, 0.3333, 0.1827], ["N", 0.8333, 0.6667, 0.1827], ["N", 0.8333, 0.1667, 0.1827], ["Ga", 0.0, 0.5, 0.2251], ["Ga", 0.1667, 0.8333, 0.2251], ["Ga", 0.0, 0.0, 0.2251], ["Ga", 0.1667, 0.3333, 0.2251], ["Ga", 0.3333, 0.6667, 0.2251], ["Ga", 0.3333, 0.1667, 0.2251], ["Ga", 0.5, 0.5, 0.2251], ["Ga", 0.6667, 0.8333, 0.2251], ["Ga", 0.5, 0.0, 0.2251], ["Ga", 0.6667, 0.3333, 0.2251], ["Ga", 0.8333, 0.6667, 0.2251], ["Ga", 0.8333, 0.1667, 0.2251], ["N", 0.1667, 0.6667, 0.239], ["N", 0.3333, 1.0, 0.239], ["N", 0.1667, 0.1667, 0.239], ["N", 0.3333, 0.5, 0.239], ["N", 0.5, 0.8333, 0.239], ["N", 0.5, 0.3333, 0.239], ["N", 0.6667, 0.6667, 0.239], ["N", 0.8333, 1.0, 0.239], ["N", 0.6667, 0.1667, 0.239], ["N", 0.8333, 0.5, 0.239], ["N", 0.0, 0.8333, 0.239], ["N", 1.0, 0.3333, 0.239], ["H", 0.3333, 1.0, 0.2611], ["H", 0.1667, 0.1667, 0.2611], ["H", 0.3333, 0.5, 0.2611], ["H", 0.5, 0.8333, 0.2611], ["H", 0.6667, 0.6667, 0.2611], ["H", 0.6667, 0.1667, 0.2611], ["H", 0.8333, 0.5, 0.2611], ["H", 0.0, 0.8333, 0.2611], ["H", 1.0, 0.3333, 0.2611], ["Ga", 0.5301, 0.1739, 0.9391], ["O", 0.0688, 0.8357, 0.7004], ["O", 0.3109, 0.2833, 0.8053], ["O", 0.553, 0.346, 0.9184], ["O", 0.9358, 0.4814, 0.7995], ["La", 0.2859, 0.2851, 0.751], ["O", 0.6268, 0.8555, 0.8211], ["Ga", 0.2003, 0.5352, 0.8121], ["O", 0.5348, 0.4146, 0.7503], ["O", 0.6832, 0.0167, 0.6877], ["Ga", 0.5261, 0.8755, 0.6654], ["Ga", 0.1973, 0.5206, 0.7391], ["O", 0.5165, 0.9717, 0.7729], ["O", 0.1783, 0.307, 0.8719], ["La", 0.1268, 0.489, 0.8836], ["O", 0.4051, 0.9178, 0.8642], ["Ga", 0.9308, 0.2283, 0.7203], ["O", 0.3573, 0.7141, 0.646], ["O", 0.9793, 0.2829, 0.9146], ["O", 0.9908, 0.1696, 0.6889], ["O", 0.9267, 0.6363, 0.7477], ["O", 0.9792, 0.9776, 0.9612], ["O", 0.3678, 0.3063, 0.7001], ["O", 0.5291, 0.839, 0.9159], ["O", 0.6986, 0.2818, 0.7507], ["O", 0.1981, 0.6098, 0.7753], ["O", 0.8079, 0.8402, 0.8598], ["Ga", 0.9963, 0.62, 0.8379], ["Ga", 0.893, 0.3142, 0.8221], ["Ga", 0.2149, 0.9936, 0.9381], ["La", 0.5589, 0.6533, 0.8525], ["O", 0.7529, 0.6862, 0.9138], ["O", 0.3695, 0.0153, 0.9158], ["Ga", 0.8496, 0.3246, 0.9356], ["La", 0.7218, 0.4853, 0.7851], ["O", 0.3791, 0.1234, 0.7429], ["Ga", 0.357, 0.9946, 0.771], ["O", 0.0138, 0.5007, 0.9598], ["O", 0.5462, 0.1854, 0.6936], ["La", 0.9044, 0.5447, 0.6899], ["O", 0.0848, 0.3302, 0.743], ["Ga", 0.9969, 0.3106, 0.6628], ["O", 0.3524, 0.0369, 0.8101], ["Ga", 0.6644, 0.9988, 0.9379], ["O", 0.2144, 0.7061, 0.9092], ["Ga", 0.4623, 0.662, 0.9371], ["O", 0.9113, 0.4408, 0.8544], ["O", 0.1551, 0.2815, 0.9583], ["La", 0.3171, 0.9967, 0.6847], ["Ga", 0.0542, 0.6578, 0.7778], ["O", 0.6923, 0.3378, 0.9613], ["Ga", 0.8362, 0.7055, 0.8781], ["O", 0.3779, 0.574, 0.8193], ["Ga", 0.9814, 0.1479, 0.9437], ["La", 0.576, 0.0268, 0.8286], ["O", 0.8351, 0.1671, 0.9622], ["Ga", 0.8203, 0.9171, 0.7322], ["O", 0.3633, 0.1863, 0.6494], ["O", 0.7913, 0.1738, 0.854], ["O", 0.3492, 0.1542, 0.9591], ["O", 0.8113, 0.659, 0.9626], ["Ga", 0.5617, 0.2836, 0.7282], ["La", 0.3279, 0.3232, 0.9167], ["O", 0.1632, 0.3307, 0.6459], ["O", 0.9682, 0.9848, 0.6463], ["Ga", 0.269, 0.6475, 0.6813], ["Ga", 0.9829, 0.8471, 0.6658], ["O", 0.4934, 0.4684, 0.6505], ["Ga", 0.3119, 0.3723, 0.6692], ["O", 0.3964, 0.2123, 0.8614], ["O", 0.8073, 0.0753, 0.742], ["O", 0.0814, 0.346, 0.8198], ["O", 0.485, 0.5213, 0.9568], ["O", 0.8403, 0.4642, 0.9135], ["Ga", 0.3892, 0.8662, 0.9019], ["O", 0.9704, 0.9392, 0.7551], ["O", 0.5323, 0.0231, 0.9616], ["La", 0.2201, 0.9766, 0.8638], ["O", 0.063, 0.0628, 0.8373], ["Ga", 0.8136, 0.8224, 0.9434], ["O", 0.6657, 0.7622, 0.7456], ["O", 0.6564, 0.8252, 0.961], ["O", 0.984, 0.7294, 0.8078], ["O", 0.686, 0.3273, 0.6478], ["La", 0.9199, 0.0886, 0.876], ["Ga", 0.8292, 0.9992, 0.6691], ["La", 0.6741, 0.3286, 0.8739], ["O", 0.3326, 0.527, 0.6898], ["O", 0.862, 0.6706, 0.6508], ["O", 0.0242, 0.4864, 0.6501], ["O", 0.3682, 0.5333, 0.7471], ["Ga", 0.6872, 0.1748, 0.6704], ["O", 0.8335, 0.864, 0.6951], ["Ga", 0.4248, 0.224, 0.8217], ["O", 0.5152, 0.0228, 0.647], ["La", 0.8685, 0.8713, 0.8084], ["O", 0.6137, 0.2968, 0.8189], ["O", 0.13, 0.582, 0.7095], ["La", 0.5575, 0.5867, 0.7099], ["Ga", 0.0341, 0.8293, 0.7391], ["O", 0.8613, 0.3115, 0.6944], ["O", 0.6931, 0.5425, 0.8622], ["O", 0.1423, 0.0536, 0.9092], ["Ga", 0.163, 0.6685, 0.9471], ["O", 0.8355, 0.1689, 0.6443], ["O", 0.6773, 0.1634, 0.9172], ["Ga", 0.6954, 0.1256, 0.7637], ["O", 0.8281, 0.9913, 0.9219], ["O", 0.6632, 0.8462, 0.6476], ["Ga", 0.1796, 0.2554, 0.8335], ["O", 0.6722, 0.6521, 0.8045], ["La", 0.5018, 0.7242, 0.78], ["Ga", 0.5355, 0.3285, 0.6678], ["O", 0.3787, 0.552, 0.9036], ["O", 0.1738, 0.6379, 0.8398], ["O", 0.7862, 0.1625, 0.7982], ["O", 0.1541, 0.8674, 0.6478], ["O", 0.392, 0.8274, 0.6953], ["O", 0.3248, 0.6712, 0.9611], ["O", 0.6603, 0.4506, 0.6988], ["Ga", 0.7219, 0.5081, 0.9352], ["O", 0.0102, 0.7415, 0.8685], ["O", 0.1602, 0.83, 0.9603], ["O", 0.1844, 0.8439, 0.7609]]}, "structure_after_r2scan": {"lattice_angstrom": [[9.567, 5.524, 0.0], [-9.567, 5.524, 0.0], [0.0, 0.0, 46.151]], "sites_fractional": [["Ga", 0.0061, 0.5011, 0.6099], ["Ga", 0.1647, 0.8373, 0.609], ["Ga", 0.998, 0.9998, 0.6066], ["Ga", 0.167, 0.3316, 0.6052], ["Ga", 0.3352, 0.6708, 0.6066], ["Ga", 0.3366, 0.1672, 0.6094], ["Ga", 0.5006, 0.4976, 0.6099], ["Ga", 0.6658, 0.8333, 0.6074], ["Ga", 0.5003, 0.0022, 0.6067], ["Ga", 0.6711, 0.3328, 0.6074], ["Ga", 0.8366, 0.6665, 0.6104], ["Ga", 0.8318, 0.1654, 0.6041], ["N", 0.166, 0.6695, 0.5948], ["N", 0.3328, 0.0007, 0.5942], ["N", 0.1691, 0.1645, 0.5939], ["N", 0.3364, 0.5015, 0.5946], ["N", 0.5018, 0.8361, 0.5929], ["N", 0.5034, 0.3342, 0.5945], ["N", 0.6676, 0.6643, 0.5959], ["N", 0.8321, 0.9988, 0.5926], ["N", 0.6663, 0.1672, 0.5925], ["N", 0.8387, 0.5014, 0.5954], ["N", 0.9972, 0.8322, 0.5938], ["N", 0.0013, 0.335, 0.5932], ["Ga", 0.1659, 0.6672, 0.5523], ["Ga", 0.3328, 0.0001, 0.552], ["Ga", 0.1674, 0.1656, 0.5517], ["Ga", 0.3348, 0.5008, 0.5519], ["Ga", 0.5006, 0.8342, 0.5513], ["Ga", 0.5002, 0.3334, 0.5522], ["Ga", 0.6671, 0.6659, 0.5527], ["Ga", 0.8331, 0.9993, 0.551], ["Ga", 0.6659, 0.1667, 0.5509], ["Ga", 0.8346, 0.5008, 0.5526], ["Ga", 0.9994, 0.8325, 0.552], ["Ga", 0.0003, 0.3346, 0.5512], ["N", 0.0, 0.5, 0.5378], ["N", 0.1667, 0.8333, 0.5378], ["N", 0.0, 0.0, 0.5378], ["N", 0.1667, 0.3333, 0.5378], ["N", 0.3333, 0.6667, 0.5378], ["N", 0.3333, 0.1667, 0.5378], ["N", 0.5, 0.5, 0.5378], ["N", 0.6667, 0.8333, 0.5378], ["N", 0.5, 0.0, 0.5378], ["N", 0.6667, 0.3333, 0.5378], ["N", 0.8333, 0.6667, 0.5378], ["N", 0.8333, 0.1667, 0.5378], ["Ga", 0.0, 0.5, 0.4954], ["Ga", 0.1667, 0.8333, 0.4954], ["Ga", 0.0, 0.0, 0.4954], ["Ga", 0.1667, 0.3333, 0.4954], ["Ga", 0.3333, 0.6667, 0.4954], ["Ga", 0.3333, 0.1667, 0.4954], ["Ga", 0.5, 0.5, 0.4954], ["Ga", 0.6667, 0.8333, 0.4954], ["Ga", 0.5, 0.0, 0.4954], ["Ga", 0.6667, 0.3333, 0.4954], ["Ga", 0.8333, 0.6667, 0.4954], ["Ga", 0.8333, 0.1667, 0.4954], ["N", 0.1667, 0.6667, 0.4815], ["N", 0.3333, 1.0, 0.4815], ["N", 0.1667, 0.1667, 0.4815], ["N", 0.3333, 0.5, 0.4815], ["N", 0.5, 0.8333, 0.4815], ["N", 0.5, 0.3333, 0.4815], ["N", 0.6667, 0.6667, 0.4815], ["N", 0.8333, 1.0, 0.4815], ["N", 0.6667, 0.1667, 0.4815], ["N", 0.8333, 0.5, 0.4815], ["N", 0.0, 0.8333, 0.4815], ["N", 1.0, 0.3333, 0.4815], ["Ga", 0.1667, 0.6667, 0.4391], ["Ga", 0.3333, 1.0, 0.4391], ["Ga", 0.1667, 0.1667, 0.4391], ["Ga", 0.3333, 0.5, 0.4391], ["Ga", 0.5, 0.8333, 0.4391], ["Ga", 0.5, 0.3333, 0.4391], ["Ga", 0.6667, 0.6667, 0.4391], ["Ga", 0.8333, 1.0, 0.4391], ["Ga", 0.6667, 0.1667, 0.4391], ["Ga", 0.8333, 0.5, 0.4391], ["Ga", 0.0, 0.8333, 0.4391], ["Ga", 1.0, 0.3333, 0.4391], ["N", 0.0, 0.5, 0.4253], ["N", 0.1667, 0.8333, 0.4253], ["N", 0.0, 0.0, 0.4253], ["N", 0.1667, 0.3333, 0.4253], ["N", 0.3333, 0.6667, 0.4253], ["N", 0.3333, 0.1667, 0.4253], ["N", 0.5, 0.5, 0.4253], ["N", 0.6667, 0.8333, 0.4253], ["N", 0.5, 0.0, 0.4253], ["N", 0.6667, 0.3333, 0.4253], ["N", 0.8333, 0.6667, 0.4253], ["N", 0.8333, 0.1667, 0.4253], ["Ga", 0.0, 0.5, 0.3829], ["Ga", 0.1667, 0.8333, 0.3829], ["Ga", 0.0, 0.0, 0.3829], ["Ga", 0.1667, 0.3333, 0.3829], ["Ga", 0.3333, 0.6667, 0.3829], ["Ga", 0.3333, 0.1667, 0.3829], ["Ga", 0.5, 0.5, 0.3829], ["Ga", 0.6667, 0.8333, 0.3829], ["Ga", 0.5, 0.0, 0.3829], ["Ga", 0.6667, 0.3333, 0.3829], ["Ga", 0.8333, 0.6667, 0.3829], ["Ga", 0.8333, 0.1667, 0.3829], ["N", 0.1667, 0.6667, 0.369], ["N", 0.3333, 1.0, 0.369], ["N", 0.1667, 0.1667, 0.369], ["N", 0.3333, 0.5, 0.369], ["N", 0.5, 0.8333, 0.369], ["N", 0.5, 0.3333, 0.369], ["N", 0.6667, 0.6667, 0.369], ["N", 0.8333, 1.0, 0.369], ["N", 0.6667, 0.1667, 0.369], ["N", 0.8333, 0.5, 0.369], ["N", 0.0, 0.8333, 0.369], ["N", 1.0, 0.3333, 0.369], ["H", 0.3333, 1.0, 0.3469], ["H", 0.1667, 0.1667, 0.3469], ["H", 0.3333, 0.5, 0.3469], ["H", 0.5, 0.8333, 0.3469], ["H", 0.6667, 0.6667, 0.3469], ["H", 0.6667, 0.1667, 0.3469], ["H", 0.8333, 0.5, 0.3469], ["H", 0.0, 0.8333, 0.3469], ["H", 1.0, 0.3333, 0.3469], ["Ga", 0.9992, 0.498, 1.0], ["Ga", 0.1648, 0.8358, 0.0014], ["Ga", 0.9968, 0.9962, 0.0011], ["Ga", 0.1645, 0.3272, 0.9972], ["Ga", 0.3314, 0.6656, 0.0008], ["Ga", 0.3351, 0.1682, 0.9995], ["Ga", 0.4978, 0.5059, 0.9962], ["Ga", 0.6636, 0.8321, 0.0014], ["Ga", 0.501, 0.0008, 0.0007], ["Ga", 0.669, 0.3345, 0.0009], ["Ga", 0.8296, 0.663, 0.0015], ["Ga", 0.8306, 0.167, 0.0024], ["N", 0.165, 0.6678, 0.0137], ["N", 0.3337, 0.001, 0.0139], ["N", 0.1663, 0.1634, 0.0134], ["N", 0.3285, 0.4959, 0.0126], ["N", 0.4974, 0.8325, 0.0144], ["N", 0.5006, 0.3388, 0.0121], ["N", 0.6622, 0.665, 0.0143], ["N", 0.8314, 0.9995, 0.0146], ["N", 0.6656, 0.1678, 0.0154], ["N", 0.835, 0.4997, 0.0146], ["N", 0.9971, 0.831, 0.0146], ["N", 0.0023, 0.3331, 0.0136], ["Ga", 0.1664, 0.6667, 0.0562], ["Ga", 0.3337, 0.0006, 0.0562], ["Ga", 0.1669, 0.1668, 0.0558], ["Ga", 0.3328, 0.4986, 0.0553], ["Ga", 0.4997, 0.8334, 0.0565], ["Ga", 0.5001, 0.335, 0.0552], ["Ga", 0.6651, 0.6656, 0.0562], ["Ga", 0.833, 0.9997, 0.0567], ["Ga", 0.6665, 0.167, 0.0569], ["Ga", 0.8338, 0.4999, 0.0565], ["Ga", 0.9995, 0.8331, 0.0567], ["Ga", 0.0015, 0.3338, 0.0559], ["N", 0.0, 0.5, 0.0701], ["N", 0.1667, 0.8333, 0.0701], ["N", 0.0, 0.0, 0.0701], ["N", 0.1667, 0.3333, 0.0701], ["N", 0.3333, 0.6667, 0.0701], ["N", 0.3333, 0.1667, 0.0701], ["N", 0.5, 0.5, 0.0701], ["N", 0.6667, 0.8333, 0.0701], ["N", 0.5, 0.0, 0.0701], ["N", 0.6667, 0.3333, 0.0701], ["N", 0.8333, 0.6667, 0.0701], ["N", 0.8333, 0.1667, 0.0701], ["Ga", 0.0, 0.5, 0.1126], ["Ga", 0.1667, 0.8333, 0.1126], ["Ga", 0.0, 0.0, 0.1126], ["Ga", 0.1667, 0.3333, 0.1126], ["Ga", 0.3333, 0.6667, 0.1126], ["Ga", 0.3333, 0.1667, 0.1126], ["Ga", 0.5, 0.5, 0.1126], ["Ga", 0.6667, 0.8333, 0.1126], ["Ga", 0.5, 0.0, 0.1126], ["Ga", 0.6667, 0.3333, 0.1126], ["Ga", 0.8333, 0.6667, 0.1126], ["Ga", 0.8333, 0.1667, 0.1126], ["N", 0.1667, 0.6667, 0.1264], ["N", 0.3333, 1.0, 0.1264], ["N", 0.1667, 0.1667, 0.1264], ["N", 0.3333, 0.5, 0.1264], ["N", 0.5, 0.8333, 0.1264], ["N", 0.5, 0.3333, 0.1264], ["N", 0.6667, 0.6667, 0.1264], ["N", 0.8333, 1.0, 0.1264], ["N", 0.6667, 0.1667, 0.1264], ["N", 0.8333, 0.5, 0.1264], ["N", 0.0, 0.8333, 0.1264], ["N", 1.0, 0.3333, 0.1264], ["Ga", 0.1667, 0.6667, 0.1688], ["Ga", 0.3333, 1.0, 0.1688], ["Ga", 0.1667, 0.1667, 0.1688], ["Ga", 0.3333, 0.5, 0.1688], ["Ga", 0.5, 0.8333, 0.1688], ["Ga", 0.5, 0.3333, 0.1688], ["Ga", 0.6667, 0.6667, 0.1688], ["Ga", 0.8333, 1.0, 0.1688], ["Ga", 0.6667, 0.1667, 0.1688], ["Ga", 0.8333, 0.5, 0.1688], ["Ga", 0.0, 0.8333, 0.1688], ["Ga", 1.0, 0.3333, 0.1688], ["N", 0.0, 0.5, 0.1827], ["N", 0.1667, 0.8333, 0.1827], ["N", 0.0, 0.0, 0.1827], ["N", 0.1667, 0.3333, 0.1827], ["N", 0.3333, 0.6667, 0.1827], ["N", 0.3333, 0.1667, 0.1827], ["N", 0.5, 0.5, 0.1827], ["N", 0.6667, 0.8333, 0.1827], ["N", 0.5, 0.0, 0.1827], ["N", 0.6667, 0.3333, 0.1827], ["N", 0.8333, 0.6667, 0.1827], ["N", 0.8333, 0.1667, 0.1827], ["Ga", 0.0, 0.5, 0.2251], ["Ga", 0.1667, 0.8333, 0.2251], ["Ga", 0.0, 0.0, 0.2251], ["Ga", 0.1667, 0.3333, 0.2251], ["Ga", 0.3333, 0.6667, 0.2251], ["Ga", 0.3333, 0.1667, 0.2251], ["Ga", 0.5, 0.5, 0.2251], ["Ga", 0.6667, 0.8333, 0.2251], ["Ga", 0.5, 0.0, 0.2251], ["Ga", 0.6667, 0.3333, 0.2251], ["Ga", 0.8333, 0.6667, 0.2251], ["Ga", 0.8333, 0.1667, 0.2251], ["N", 0.1667, 0.6667, 0.239], ["N", 0.3333, 1.0, 0.239], ["N", 0.1667, 0.1667, 0.239], ["N", 0.3333, 0.5, 0.239], ["N", 0.5, 0.8333, 0.239], ["N", 0.5, 0.3333, 0.239], ["N", 0.6667, 0.6667, 0.239], ["N", 0.8333, 1.0, 0.239], ["N", 0.6667, 0.1667, 0.239], ["N", 0.8333, 0.5, 0.239], ["N", 0.0, 0.8333, 0.239], ["N", 1.0, 0.3333, 0.239], ["H", 0.3333, 1.0, 0.2611], ["H", 0.1667, 0.1667, 0.2611], ["H", 0.3333, 0.5, 0.2611], ["H", 0.5, 0.8333, 0.2611], ["H", 0.6667, 0.6667, 0.2611], ["H", 0.6667, 0.1667, 0.2611], ["H", 0.8333, 0.5, 0.2611], ["H", 0.0, 0.8333, 0.2611], ["H", 1.0, 0.3333, 0.2611], ["Ga", 0.5259, 0.1755, 0.939], ["O", 0.0627, 0.8394, 0.7006], ["O", 0.2949, 0.2815, 0.8048], ["O", 0.5479, 0.3488, 0.9183], ["O", 0.9191, 0.4758, 0.797], ["La", 0.2705, 0.2818, 0.7509], ["O", 0.6108, 0.8561, 0.8196], ["Ga", 0.183, 0.5342, 0.8108], ["O", 0.5189, 0.4111, 0.7501], ["O", 0.6738, 0.0116, 0.6875], ["Ga", 0.5171, 0.8697, 0.6652], ["Ga", 0.1822, 0.5177, 0.7384], ["O", 0.4991, 0.9704, 0.7723], ["O", 0.1644, 0.3091, 0.871], ["La", 0.1134, 0.4908, 0.8827], ["O", 0.3943, 0.918, 0.8641], ["Ga", 0.9182, 0.2251, 0.7203], ["O", 0.3554, 0.7083, 0.6453], ["O", 0.9729, 0.287, 0.9141], ["O", 0.982, 0.1668, 0.6893], ["O", 0.9119, 0.6337, 0.7458], ["O", 0.9778, 0.9795, 0.9609], ["O", 0.3577, 0.3006, 0.7004], ["O", 0.5231, 0.8404, 0.9159], ["O", 0.683, 0.2801, 0.7501], ["O", 0.183, 0.6089, 0.774], ["O", 0.7901, 0.8422, 0.8595], ["Ga", 0.9815, 0.6242, 0.8372], ["Ga", 0.8762, 0.3144, 0.8206], ["Ga", 0.212, 0.9979, 0.9383], ["La", 0.5445, 0.6527, 0.8503], ["O", 0.7474, 0.689, 0.9137], ["O", 0.3652, 0.018, 0.9157], ["Ga", 0.8431, 0.3266, 0.9353], ["La", 0.706, 0.4851, 0.7848], ["O", 0.3623, 0.1189, 0.7424], ["Ga", 0.3392, 0.9926, 0.7711], ["O", 0.01, 0.5037, 0.9596], ["O", 0.5367, 0.1821, 0.6934], ["La", 0.8923, 0.5413, 0.6908], ["O", 0.0709, 0.3277, 0.7429], ["Ga", 0.9919, 0.3081, 0.6632], ["O", 0.3366, 0.0375, 0.8102], ["Ga", 0.6605, 0.9996, 0.9381], ["O", 0.2072, 0.7085, 0.9086], ["Ga", 0.4549, 0.6612, 0.936], ["O", 0.8975, 0.4444, 0.8529], ["O", 0.1518, 0.2831, 0.9577], ["La", 0.3092, 0.9894, 0.6852], ["Ga", 0.0361, 0.6524, 0.7767], ["O", 0.6891, 0.3385, 0.961], ["Ga", 0.8222, 0.7093, 0.8772], ["O", 0.3601, 0.5721, 0.818], ["Ga", 0.9779, 0.1514, 0.9429], ["La", 0.5598, 0.0271, 0.8273], ["O", 0.833, 0.1692, 0.9621], ["Ga", 0.8014, 0.913, 0.7309], ["O", 0.3539, 0.1858, 0.6494], ["O", 0.774, 0.1765, 0.8531], ["O", 0.3479, 0.1565, 0.9592], ["O", 0.8093, 0.6613, 0.9623], ["Ga", 0.5447, 0.28, 0.7279], ["La", 0.3213, 0.3239, 0.9147], ["O", 0.1504, 0.3149, 0.645], ["O", 0.9631, 0.9831, 0.646], ["Ga", 0.2516, 0.6351, 0.679], ["Ga", 0.9762, 0.846, 0.6661], ["O", 0.4844, 0.4638, 0.6505], ["Ga", 0.299, 0.3568, 0.6684], ["O", 0.3836, 0.2167, 0.8617], ["O", 0.7919, 0.0725, 0.7415], ["O", 0.0644, 0.3451, 0.819], ["O", 0.4848, 0.5273, 0.9563], ["O", 0.8353, 0.467, 0.913], ["Ga", 0.3835, 0.8682, 0.9018], ["O", 0.9481, 0.9323, 0.7547], ["O", 0.5288, 0.0242, 0.9616], ["La", 0.2111, 0.9786, 0.8647], ["O", 0.0463, 0.0638, 0.8368], ["Ga", 0.8114, 0.8258, 0.9431], ["O", 0.642, 0.7599, 0.7428], ["O", 0.6576, 0.8329, 0.961], ["O", 0.959, 0.7215, 0.8061], ["O", 0.6792, 0.324, 0.6477], ["La", 0.9033, 0.0908, 0.8749], ["Ga", 0.8225, 0.9974, 0.6686], ["La", 0.6652, 0.331, 0.8736], ["O", 0.3079, 0.5092, 0.6882], ["O", 0.8587, 0.6688, 0.6508], ["O", 0.0309, 0.4888, 0.6505], ["O", 0.3524, 0.53, 0.746], ["Ga", 0.6788, 0.1707, 0.6706], ["O", 0.8267, 0.8627, 0.6943], ["Ga", 0.4101, 0.2253, 0.8219], ["O", 0.5092, 0.0192, 0.6468], ["La", 0.8547, 0.8731, 0.8078], ["O", 0.5985, 0.2958, 0.8186], ["O", 0.1172, 0.5792, 0.7086], ["La", 0.5355, 0.5771, 0.7091], ["Ga", 0.0186, 0.8283, 0.7389], ["O", 0.8512, 0.3082, 0.6937], ["O", 0.6825, 0.5453, 0.8611], ["O", 0.1406, 0.0586, 0.9092], ["Ga", 0.1589, 0.671, 0.9467], ["O", 0.8306, 0.1678, 0.6443], ["O", 0.6723, 0.1643, 0.9173], ["Ga", 0.6796, 0.1237, 0.7628], ["O", 0.8261, 0.9948, 0.9214], ["O", 0.6589, 0.8478, 0.6469], ["Ga", 0.1632, 0.2563, 0.8327], ["O", 0.6557, 0.6534, 0.803], ["La", 0.4846, 0.7247, 0.7786], ["Ga", 0.5289, 0.3253, 0.6676], ["O", 0.37, 0.5525, 0.9027], ["O", 0.1577, 0.6401, 0.8382], ["O", 0.7704, 0.1604, 0.7973], ["O", 0.1493, 0.8651, 0.6478], ["O", 0.3783, 0.8164, 0.6941], ["O", 0.3202, 0.6717, 0.9607], ["O", 0.6484, 0.4481, 0.6987], ["Ga", 0.7174, 0.5121, 0.9346], ["O", 0.9976, 0.7491, 0.8671], ["O", 0.1588, 0.8332, 0.9602], ["O", 0.1661, 0.8425, 0.7615]]}, "definitions": "The barrier for holes is the channel's valence edge less the insulator's, and that for electrons is the insulator's conduction edge less the channel's. By our own rule, the glass's valence edge passes over one filled level for every 20 anions, which in oxides usually puts it 0.2 to 0.7 eV under the highest, and with nitrogen can put it further. Its conduction edge passes over up to as many empty levels that are spread over fewer than ten atoms.", "run_times": ["r²SCAN and HSE06 on the channel's crystal (4 atoms): 11 s on 16 vCPUs (Intel Xeon).", "melt, quench and vibrations of the glass with PET-MAD, 6 runs (110 atoms): 2,266 to 2,457 s each on 4 vCPUs (AMD EPYC).", "r²SCAN relaxation of the glass in the DFT code, 6 runs (110 atoms): 172 to 294 s each on 16 vCPUs (AMD EPYC, Intel Xeon).", "levels of the glass in the DFT code, once with HSE06 and twice with dielectric-dependent PBE0, 6 runs (110 atoms): 344 to 837 s each on 16 vCPUs (AMD EPYC, Intel Xeon).", "melt and quench of the insulator on the channel with PET-MAD, 10 runs (292 atoms): 1,285 to 3,091 s each on 16 vCPUs (AMD EPYC).", "r²SCAN relaxation of the stack in the DFT code, 10 runs (382 atoms): 382 to 869 s each on 16 vCPUs (Intel Xeon)."]}